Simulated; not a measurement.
{"material": "amorphous Al₂O₃ on InSb", "family": "amorphous insulators on silicon, germanium and other cubic channels", "design": {"channel": "InSb", "host": "Al", "guest": null, "share": 0.2, "nitrogen": 0}, "what": "one periodic stack of amorphous Al₂O₃ and InSb(001), with two interfaces", "formula": "Al86In48O141Sb40", "method": "A stack is periodic, with two abrupt interfaces on InSb(001), and has no native oxide, interlayer, hydrogen or fixed charge. Both of the channel's faces end in In. The insulator has just enough extra anions to take the electrons of the faces' cut bonds. The insulator was melted and quenched between the faces by the learned potential PET-MAD, with every mass set to 25 u, under restraints that keep the channel whole, its back bonds free of anions, the anions apart and the film unpolarised. Then r²SCAN relaxed it for up to about eight steps at one k-point, with the channel's inner planes held, and lined up the two sides by the potentials at their atoms. The insulator's edges are medians over 6 cells of the glass alone, which PET-MAD quenched and r²SCAN relaxed. They are from PBE0 with 1/ε∞ of exact exchange, in one snapshot of PET-MAD's zero-point and 300 K vibrations. The channel's edges are HSE06's at r²SCAN's lattice, with the valence edge raised as spin–orbit coupling raises r²SCAN's. The code is our DFT code, but for the channel's lattice and spin–orbit shift and the glass's ε∞, which are VASP's.", "check_against_measurements": {"summary": "This method failed its check, against internal photoemission from one group on 12 channels and photoemission from seven groups on silicon. Between channels, a change in the insulator's conduction edge over the channel's valence edge was 0.68 eV off (root mean square), where 0.5 was allowed and predicting no change gives 0.70. A change of insulator was 0.69 eV off for electrons, against 0.64, and 0.87 for holes, against 0.92. Without silica, both were about twice as far off as predicting no change. Against internal photoemission, the conduction edges of insulators other than silica lay 0.5 eV too low on silicon, on average, and 0.5 eV too high on germanium. Barriers for holes were 0.7 eV too high on average, and Al₂O₃'s and HfO₂'s on silicon 0.9 to 2.3 eV too high. Nine of the alloy channels weren't compared, SiGe among them. The channel's gap, which the barrier for electrons subtracts, is unchecked, as are the density, the permittivity and the bonds.", "properties": {}}, "caveats": ["The potential feels no long-range field, and it sets where the ions near the interface end up, and so the interface's dipole. Melting eight pairs again in r²SCAN moved their mean barriers by up to 0.7 eV, and the standard errors leave that out.", "A stack has a gap if r²SCAN gives it over 0.3 eV at its one k-point. The others are averaged in, and the mean is unsound if they are the majority.", "By our own rule, a cell is partly crystallised if its cations' strongest Bragg peak is over half a perfect crystal's. Glassy ones have 0.15 to 0.4 of it, and some lie between.", "The hybrid's gaps of these glasses can miss those of real films by about 2 eV either way. Silica's is 9.9 eV against a measured 8.9 (Afanas'ev and Stesmans, 2000)."], "caution": "Some of these results are doubtful; see the notes after them.", "against_photoemission": "In this design's mean, the insulator's conduction edge over the channel's valence edge is 0.39 eV above one group's measured value, and the barrier for holes is 0.81 eV above what follows from that group's gap of the insulator.", "this_stack": {"electron_barrier_ev": 3.184, "hole_barrier_ev": 4.049, "r2scan_gap_at_one_k_point_ev": 1.022}, "mean_of_all_stacks": {"electron_barrier_ev": 3.418, "hole_barrier_ev": 3.815, "percent_with_a_gap": 100.0}, "partly_crystallised": false, "strongest_bragg_peak_of_the_cations": 0.148, "mean_atom_of_the_channel_faces": {"bonds_to_insulator_anions": 2.312, "bonds_to_insulator_cations": 0.625, "bonds_along_the_face": 0.0, "share_with_under_four_bonds": 0.0}, "largest_force_left_ev_angstrom": 0.071, "quench_ps": 13.8, "structure_from_learned_potential": {"lattice_angstrom": [[13.113, 0.0, 0.0], [0.0, 13.113, 0.0], [0.0, 0.0, 33.786]], "sites_fractional": [["In", 0.0606, 0.0292, 0.4834], ["In", 0.2382, 0.2768, 0.4697], ["In", 0.9792, 0.4649, 0.4844], ["In", 0.2926, 0.8242, 0.4874], ["In", 0.5039, 0.0251, 0.4728], ["In", 0.7458, 0.235, 0.4694], ["In", 0.4674, 0.483, 0.4904], ["In", 0.7529, 0.7608, 0.4818], ["Sb", 0.1112, 0.3938, 0.4259], ["Sb", 0.3742, 0.145, 0.4286], ["Sb", 0.1413, 0.8806, 0.4333], ["Sb", 0.3747, 0.64, 0.4443], ["Sb", 0.6203, 0.3869, 0.4378], ["Sb", 0.8928, 0.111, 0.4359], ["Sb", 0.6248, 0.8775, 0.4335], ["Sb", 0.8777, 0.6228, 0.4405], ["In", 0.9967, 0.2464, 0.3858], ["In", 0.2584, 0.0086, 0.3853], ["In", 0.0008, 0.7483, 0.3897], ["In", 0.2622, 0.516, 0.3882], ["In", 0.5098, 0.2611, 0.3859], ["In", 0.7542, 0.9997, 0.3873], ["In", 0.4998, 0.7463, 0.3884], ["In", 0.7523, 0.5035, 0.389], ["Sb", 0.125, 0.125, 0.3396], ["Sb", 0.375, 0.375, 0.3396], ["Sb", 0.125, 0.625, 0.3396], ["Sb", 0.375, 0.875, 0.3396], ["Sb", 0.625, 0.125, 0.3396], ["Sb", 0.875, 0.375, 0.3396], ["Sb", 0.625, 0.625, 0.3396], ["Sb", 0.875, 0.875, 0.3396], ["In", 0.0, 0.0, 0.2911], ["In", 0.25, 0.25, 0.2911], ["In", 0.0, 0.5, 0.2911], ["In", 0.25, 0.75, 0.2911], ["In", 0.5, 0.0, 0.2911], ["In", 0.75, 0.25, 0.2911], ["In", 0.5, 0.5, 0.2911], ["In", 0.75, 0.75, 0.2911], ["Sb", 0.125, 0.375, 0.2426], ["Sb", 0.375, 0.125, 0.2426], ["Sb", 0.125, 0.875, 0.2426], ["Sb", 0.375, 0.625, 0.2426], ["Sb", 0.625, 0.375, 0.2426], ["Sb", 0.875, 0.125, 0.2426], ["Sb", 0.625, 0.875, 0.2426], ["Sb", 0.875, 0.625, 0.2426], ["In", 0.0, 0.25, 0.1941], ["In", 0.25, 0.0, 0.1941], ["In", 0.0, 0.75, 0.1941], ["In", 0.25, 0.5, 0.1941], ["In", 0.5, 0.25, 0.1941], ["In", 0.75, 0.0, 0.1941], ["In", 0.5, 0.75, 0.1941], ["In", 0.75, 0.5, 0.1941], ["Sb", 0.125, 0.125, 0.1455], ["Sb", 0.375, 0.375, 0.1455], ["Sb", 0.125, 0.625, 0.1455], ["Sb", 0.375, 0.875, 0.1455], ["Sb", 0.625, 0.125, 0.1455], ["Sb", 0.875, 0.375, 0.1455], ["Sb", 0.625, 0.625, 0.1455], ["Sb", 0.875, 0.875, 0.1455], ["In", 0.987, 0.0163, 0.0977], ["In", 0.2402, 0.2589, 0.0959], ["In", 0.9967, 0.504, 0.0985], ["In", 0.2477, 0.7512, 0.099], ["In", 0.4945, 0.0123, 0.0956], ["In", 0.7476, 0.2453, 0.095], ["In", 0.4928, 0.5071, 0.0976], ["In", 0.749, 0.7494, 0.0984], ["Sb", 0.1199, 0.3932, 0.0471], ["Sb", 0.3668, 0.1393, 0.0465], ["Sb", 0.1116, 0.876, 0.0565], ["Sb", 0.3694, 0.634, 0.0493], ["Sb", 0.6122, 0.3778, 0.0505], ["Sb", 0.865, 0.1203, 0.0411], ["Sb", 0.6316, 0.8821, 0.0523], ["Sb", 0.8596, 0.6139, 0.0519], ["In", 0.9499, 0.3043, 0.009], ["In", 0.2581, 0.9746, 0.0129], ["In", 0.9972, 0.7361, 0.0122], ["In", 0.2369, 0.5337, 0.9961], ["In", 0.4544, 0.3076, 0.0016], ["In", 0.7867, 0.9334, 0.9976], ["In", 0.4883, 0.7768, 0.0078], ["In", 0.7185, 0.5097, 0.0006], ["O", 0.0166, 0.2858, 0.9525], ["Al", 0.2076, 0.1727, 0.5431], ["O", 0.4357, 0.5197, 0.6368], ["O", 0.4155, 0.0549, 0.6915], ["O", 0.4002, 0.8484, 0.6864], ["O", 0.9041, 0.4842, 0.5973], ["O", 0.3241, 0.5968, 0.7022], ["Al", 0.1752, 0.1169, 0.6789], ["O", 0.7561, 0.7288, 0.673], ["O", 0.0156, 0.877, 0.7592], ["Al", 0.0593, 0.9982, 0.5829], ["Al", 0.1295, 0.4591, 0.7362], ["O", 0.7026, 0.8572, 0.6105], ["O", 0.3906, 0.9, 0.99], ["Al", 0.9911, 0.8081, 0.5326], ["Al", 0.6153, 0.2928, 0.8117], ["O", 0.2057, 0.7679, 0.7435], ["O", 0.3809, 0.4846, 0.8002], ["O", 0.0711, 0.6754, 0.7992], ["O", 0.2398, 0.2262, 0.6583], ["O", 0.8648, 0.1773, 0.8386], ["O", 0.0782, 0.7345, 0.5057], ["O", 0.0761, 0.5106, 0.5338], ["O", 0.2218, 0.6376, 0.5641], ["Al", 0.3449, 0.3702, 0.9312], ["O", 0.4103, 0.1443, 0.622], ["O", 0.0668, 0.8066, 0.9307], ["O", 0.0023, 0.2363, 0.7807], ["O", 0.1765, 0.1336, 0.4941], ["Al", 0.7073, 0.0752, 0.7712], ["Al", 0.9358, 0.3627, 0.7737], ["Al", 0.2199, 0.5285, 0.891], ["Al", 0.9943, 0.0043, 0.877], ["O", 0.3928, 0.3242, 0.6011], ["O", 0.6788, 0.9473, 0.7865], ["O", 0.6292, 0.1564, 0.7989], ["O", 0.8852, 0.8606, 0.6018], ["O", 0.7344, 0.5288, 0.6474], ["Al", 0.0499, 0.3863, 0.9215], ["Al", 0.9669, 0.2194, 0.9104], ["O", 0.4057, 0.833, 0.819], ["Al", 0.3811, 0.756, 0.9103], ["O", 0.3472, 0.4592, 0.8912], ["Al", 0.1558, 0.9886, 0.8268], ["O", 0.2778, 0.4207, 0.657], ["O", 0.5258, 0.5404, 0.9298], ["Al", 0.4115, 0.9369, 0.8514], ["O", 0.9193, 0.7115, 0.7222], ["Al", 0.4488, 0.5455, 0.8879], ["O", 0.7627, 0.6273, 0.8289], ["O", 0.089, 0.376, 0.6974], ["O", 0.8007, 0.6697, 0.5949], ["Al", 0.1061, 0.6437, 0.5422], ["O", 0.8345, 0.4038, 0.8008], ["Al", 0.935, 0.1266, 0.8015], ["O", 0.62, 0.409, 0.7839], ["Al", 0.9756, 0.1291, 0.6405], ["O", 0.1781, 0.4104, 0.9141], ["Al", 0.7412, 0.8664, 0.6673], ["Al", 0.7736, 0.201, 0.8727], ["Al", 0.5817, 0.6546, 0.9451], ["O", 0.0143, 0.8529, 0.6743], ["O", 0.8468, 0.3993, 0.9823], ["O", 0.3989, 0.9396, 0.505], ["O", 0.2565, 0.5915, 0.9375], ["Al", 0.3602, 0.5676, 0.7563], ["O", 0.2493, 0.7805, 0.9196], ["Al", 0.377, 0.9633, 0.9441], ["Al", 0.8108, 0.4204, 0.6927], ["O", 0.4985, 0.4028, 0.5443], ["O", 0.2384, 0.9764, 0.949], ["O", 0.1074, 0.589, 0.705], ["O", 0.9001, 0.9148, 0.8928], ["Al", 0.4346, 0.0253, 0.6423], ["Al", 0.484, 0.7297, 0.7978], ["O", 0.275, 0.3069, 0.8362], ["Al", 0.3729, 0.2571, 0.647], ["Al", 0.4539, 0.155, 0.5732], ["Al", 0.2561, 0.4223, 0.8025], ["Al", 0.9335, 0.8123, 0.925], ["Al", 0.3431, 0.9586, 0.71], ["Al", 0.4096, 0.9153, 0.5584], ["Al", 0.5911, 0.3227, 0.6677], ["O", 0.8578, 0.8097, 0.5265], ["Al", 0.9206, 0.6131, 0.6011], ["O", 0.6312, 0.8781, 0.6985], ["O", 0.3667, 0.6938, 0.7748], ["O", 0.0953, 0.8841, 0.6089], ["O", 0.6711, 0.6508, 0.9045], ["Al", 0.8208, 0.4063, 0.9286], ["O", 0.5656, 0.9976, 0.6381], ["Al", 0.6738, 0.6559, 0.7893], ["O", 0.1099, 0.6517, 0.9837], ["O", 0.5945, 0.6546, 0.6035], ["O", 0.3825, 0.713, 0.6155], ["Al", 0.8263, 0.5018, 0.8342], ["O", 0.5428, 0.9827, 0.8461], ["O", 0.6159, 0.1966, 0.6616], ["O", 0.1821, 0.0966, 0.7891], ["Al", 0.6589, 0.8517, 0.7499], ["Al", 0.8166, 0.984, 0.6039], ["O", 0.886, 0.7006, 0.8977], ["O", 0.9326, 0.056, 0.6], ["O", 0.1498, 0.0898, 0.5742], ["Al", 0.8369, 0.315, 0.5434], ["Al", 0.394, 0.4746, 0.6854], ["O", 0.4536, 0.6516, 0.5418], ["Al", 0.7671, 0.9577, 0.898], ["O", 0.1907, 0.3348, 0.7674], ["Al", 0.9948, 0.7974, 0.6248], ["O", 0.9498, 0.474, 0.919], ["Al", 0.5908, 0.1168, 0.8525], ["O", 0.5541, 0.4954, 0.8602], ["Al", 0.3948, 0.2399, 0.8271], ["O", 0.8946, 0.8234, 0.9747], ["O", 0.062, 0.2867, 0.8807], ["O", 0.2234, 0.9887, 0.688], ["O", 0.634, 0.6492, 0.9916], ["O", 0.5323, 0.7988, 0.7527], ["O", 0.364, 0.9304, 0.614], ["O", 0.8342, 0.9115, 0.7078], ["O", 0.6229, 0.3784, 0.6218], ["O", 0.3321, 0.9459, 0.7603], ["O", 0.7318, 0.3876, 0.5638], ["Al", 0.6454, 0.0741, 0.67], ["O", 0.6788, 0.745, 0.5368], ["O", 0.1221, 0.9578, 0.8782], ["O", 0.9658, 0.0928, 0.9116], ["Al", 0.5118, 0.4681, 0.8117], ["Al", 0.2999, 0.8168, 0.7822], ["O", 0.3991, 0.6626, 0.8749], ["Al", 0.7911, 0.6585, 0.7194], ["O", 0.6555, 0.2521, 0.8596], ["O", 0.8719, 0.5398, 0.7026], ["Al", 0.1552, 0.6883, 0.9363], ["O", 0.725, 0.9532, 0.9449], ["O", 0.9131, 0.1379, 0.6871], ["O", 0.1003, 0.6132, 0.8967], ["Al", 0.0666, 0.5517, 0.8129], ["O", 0.6263, 0.1082, 0.4933], ["O", 0.1765, 0.303, 0.5366], ["O", 0.8965, 0.3367, 0.7235], ["Al", 0.9694, 0.5899, 0.8915], ["O", 0.5409, 0.6856, 0.6765], ["Al", 0.1983, 0.3012, 0.8792], ["O", 0.7708, 0.4658, 0.8791], ["O", 0.2849, 0.4495, 0.5666], ["Al", 0.3387, 0.6928, 0.565], ["O", 0.2134, 0.7856, 0.6633], ["Al", 0.98, 0.6176, 0.6934], ["O", 0.8677, 0.3611, 0.4962], ["Al", 0.3449, 0.4467, 0.6122], ["O", 0.765, 0.0099, 0.6524], ["O", 0.3034, 0.011, 0.8378], ["O", 0.9545, 0.5419, 0.8436], ["Al", 0.5611, 0.7185, 0.559], ["O", 0.3876, 0.1641, 0.7858], ["O", 0.0229, 0.2561, 0.6471], ["Al", 0.3139, 0.0599, 0.7888], ["O", 0.4887, 0.3293, 0.8209], ["Al", 0.9625, 0.3632, 0.6145], ["O", 0.1774, 0.4946, 0.839], ["O", 0.7093, 0.0222, 0.5716], ["Al", 0.7825, 0.7875, 0.5716], ["Al", 0.7074, 0.6508, 0.6339], ["Al", 0.6014, 0.9453, 0.5912], ["Al", 0.6353, 0.8889, 0.8322], ["Al", 0.1001, 0.7892, 0.7781], ["O", 0.1053, 0.178, 0.7173], ["O", 0.8435, 0.3595, 0.6468], ["Al", 0.1313, 0.911, 0.6608], ["Al", 0.7568, 0.7114, 0.8726], ["O", 0.3133, 0.8181, 0.5493], ["O", 0.546, 0.601, 0.7926], ["O", 0.5753, 0.2143, 0.5649], ["O", 0.0306, 0.4629, 0.7734], ["O", 0.1852, 0.8647, 0.8078], ["Al", 0.4165, 0.1863, 0.9145], ["O", 0.8409, 0.2752, 0.9089], ["O", 0.0165, 0.036, 0.8262], ["O", 0.7001, 0.5748, 0.7439], ["Al", 0.3324, 0.8172, 0.6416], ["O", 0.7134, 0.0715, 0.8756], ["O", 0.7264, 0.8499, 0.8681], ["O", 0.0025, 0.7046, 0.5733], ["O", 0.2321, 0.5154, 0.7611], ["O", 0.6968, 0.0734, 0.7191], ["O", 0.607, 0.764, 0.8193], ["Al", 0.9457, 0.8415, 0.7197], ["O", 0.0281, 0.9395, 0.5358], ["Al", 0.1353, 0.2134, 0.7675], ["O", 0.7706, 0.2038, 0.5302], ["Al", 0.7585, 0.4302, 0.6143], ["O", 0.672, 0.3925, 0.7028], ["Al", 0.5999, 0.3484, 0.5722], ["O", 0.1025, 0.4009, 0.6101], ["O", 0.3521, 0.3705, 0.4946], ["O", 0.9765, 0.6671, 0.644], ["O", 0.4955, 0.0283, 0.5646], ["O", 0.4742, 0.496, 0.7278], ["Al", 0.6662, 0.128, 0.542], ["O", 0.4627, 0.1658, 0.8654], ["O", 0.4617, 0.2971, 0.9389], ["O", 0.3484, 0.1989, 0.5445], ["O", 0.5237, 0.8448, 0.5704], ["O", 0.9345, 0.2877, 0.5747], ["O", 0.4537, 0.3373, 0.6769], ["Al", 0.6105, 0.4756, 0.7382], ["Al", 0.16, 0.3451, 0.6543], ["O", 0.6979, 0.4526, 0.9433], ["Al", 0.6474, 0.5082, 0.8995], ["O", 0.7399, 0.7494, 0.7574], ["Al", 0.9943, 0.2597, 0.7005], ["Al", 0.152, 0.4187, 0.5611], ["Al", 0.4866, 0.641, 0.6344], ["O", 0.4017, 0.891, 0.9001], ["O", 0.8451, 0.0815, 0.7648], ["O", 0.2928, 0.2489, 0.9105], ["O", 0.4808, 0.7427, 0.9463], ["O", 0.331, 0.403, 0.981], ["Al", 0.3658, 0.3428, 0.5463], ["O", 0.4333, 0.0786, 0.9405], ["Al", 0.8321, 0.0496, 0.711], ["Al", 0.5186, 0.7957, 0.7014], ["O", 0.0843, 0.0525, 0.6494], ["Al", 0.214, 0.68, 0.7035], ["Al", 0.1709, 0.8909, 0.919]]}, "structure_after_r2scan": {"lattice_angstrom": [[13.113, 0.0, 0.0], [0.0, 13.113, 0.0], [0.0, 0.0, 33.786]], "sites_fractional": [["In", 0.0559, 0.0275, 0.4858], ["In", 0.253, 0.2593, 0.4659], ["In", 0.9766, 0.4571, 0.4856], ["In", 0.2973, 0.8129, 0.4862], ["In", 0.5068, 0.0131, 0.474], ["In", 0.7417, 0.2282, 0.4711], ["In", 0.458, 0.4798, 0.498], ["In", 0.7518, 0.7505, 0.4832], ["Sb", 0.1152, 0.3843, 0.4294], ["Sb", 0.3831, 0.1304, 0.4261], ["Sb", 0.1383, 0.8769, 0.4365], ["Sb", 0.3759, 0.6315, 0.4444], ["Sb", 0.6158, 0.3843, 0.4421], ["Sb", 0.8916, 0.1103, 0.4365], ["Sb", 0.6283, 0.8701, 0.4339], ["Sb", 0.8774, 0.6156, 0.441], ["In", 0.9963, 0.2461, 0.3861], ["In", 0.2511, 0.0013, 0.3854], ["In", 0.9999, 0.7466, 0.3907], ["In", 0.2571, 0.5117, 0.389], ["In", 0.5118, 0.2631, 0.3862], ["In", 0.7535, 0.9987, 0.3875], ["In", 0.4976, 0.7434, 0.3884], ["In", 0.7472, 0.4978, 0.3901], ["Sb", 0.125, 0.125, 0.3396], ["Sb", 0.375, 0.375, 0.3396], ["Sb", 0.125, 0.625, 0.3396], ["Sb", 0.375, 0.875, 0.3396], ["Sb", 0.625, 0.125, 0.3396], ["Sb", 0.875, 0.375, 0.3396], ["Sb", 0.625, 0.625, 0.3396], ["Sb", 0.875, 0.875, 0.3396], ["In", 0.0, 0.0, 0.2911], ["In", 0.25, 0.25, 0.2911], ["In", 0.0, 0.5, 0.2911], ["In", 0.25, 0.75, 0.2911], ["In", 0.5, 0.0, 0.2911], ["In", 0.75, 0.25, 0.2911], ["In", 0.5, 0.5, 0.2911], ["In", 0.75, 0.75, 0.2911], ["Sb", 0.125, 0.375, 0.2426], ["Sb", 0.375, 0.125, 0.2426], ["Sb", 0.125, 0.875, 0.2426], ["Sb", 0.375, 0.625, 0.2426], ["Sb", 0.625, 0.375, 0.2426], ["Sb", 0.875, 0.125, 0.2426], ["Sb", 0.625, 0.875, 0.2426], ["Sb", 0.875, 0.625, 0.2426], ["In", 0.0, 0.25, 0.1941], ["In", 0.25, 0.0, 0.1941], ["In", 0.0, 0.75, 0.1941], ["In", 0.25, 0.5, 0.1941], ["In", 0.5, 0.25, 0.1941], ["In", 0.75, 0.0, 0.1941], ["In", 0.5, 0.75, 0.1941], ["In", 0.75, 0.5, 0.1941], ["Sb", 0.125, 0.125, 0.1455], ["Sb", 0.375, 0.375, 0.1455], ["Sb", 0.125, 0.625, 0.1455], ["Sb", 0.375, 0.875, 0.1455], ["Sb", 0.625, 0.125, 0.1455], ["Sb", 0.875, 0.375, 0.1455], ["Sb", 0.625, 0.625, 0.1455], ["Sb", 0.875, 0.875, 0.1455], ["In", 0.9913, 0.0115, 0.0977], ["In", 0.2439, 0.2548, 0.0956], ["In", 0.0, 0.5001, 0.0977], ["In", 0.2501, 0.7485, 0.0989], ["In", 0.4983, 0.0089, 0.0953], ["In", 0.7495, 0.2418, 0.0948], ["In", 0.4957, 0.5036, 0.0978], ["In", 0.7501, 0.7484, 0.0981], ["Sb", 0.1217, 0.3855, 0.0461], ["Sb", 0.37, 0.1341, 0.0457], ["Sb", 0.1148, 0.872, 0.0552], ["Sb", 0.3709, 0.6279, 0.0492], ["Sb", 0.6137, 0.3726, 0.0505], ["Sb", 0.8679, 0.1141, 0.0414], ["Sb", 0.635, 0.88, 0.0508], ["Sb", 0.8622, 0.612, 0.0514], ["In", 0.9555, 0.2912, 0.0069], ["In", 0.2643, 0.9683, 0.0122], ["In", 0.003, 0.7301, 0.0113], ["In", 0.24, 0.523, 0.9963], ["In", 0.4585, 0.2996, 0.001], ["In", 0.7937, 0.9294, 0.9969], ["In", 0.4952, 0.7662, 0.0081], ["In", 0.7245, 0.5018, 0.0012], ["O", 0.0146, 0.2697, 0.95], ["Al", 0.2104, 0.1614, 0.5445], ["O", 0.4362, 0.5029, 0.6389], ["O", 0.4092, 0.0405, 0.6905], ["O", 0.4004, 0.8319, 0.6865], ["O", 0.9001, 0.4712, 0.599], ["O", 0.3255, 0.5827, 0.7036], ["Al", 0.1741, 0.1008, 0.6801], ["O", 0.7558, 0.7142, 0.6738], ["O", 0.016, 0.8592, 0.7601], ["Al", 0.0594, 0.9857, 0.5839], ["Al", 0.1296, 0.4446, 0.7369], ["O", 0.696, 0.8376, 0.6115], ["O", 0.3959, 0.8899, 0.9908], ["Al", 0.9846, 0.7998, 0.533], ["Al", 0.6168, 0.2783, 0.8117], ["O", 0.208, 0.752, 0.7438], ["O", 0.3816, 0.4687, 0.801], ["O", 0.0757, 0.6599, 0.8003], ["O", 0.2377, 0.2113, 0.66], ["O", 0.8853, 0.1614, 0.8485], ["O", 0.0651, 0.7215, 0.5056], ["O", 0.0723, 0.4993, 0.5365], ["O", 0.2119, 0.6358, 0.5649], ["Al", 0.3442, 0.3568, 0.9312], ["O", 0.4124, 0.1309, 0.6212], ["O", 0.0704, 0.7934, 0.9308], ["O", 0.0022, 0.2213, 0.7826], ["O", 0.1691, 0.1371, 0.4955], ["Al", 0.7052, 0.0585, 0.7721], ["Al", 0.9368, 0.3474, 0.7746], ["Al", 0.22, 0.5124, 0.8912], ["Al", 0.0015, 0.9913, 0.8782], ["O", 0.3743, 0.3094, 0.6022], ["O", 0.6783, 0.9304, 0.7869], ["O", 0.6285, 0.1412, 0.7992], ["O", 0.8802, 0.8477, 0.6047], ["O", 0.7286, 0.5153, 0.6484], ["Al", 0.0511, 0.3697, 0.9202], ["Al", 0.9661, 0.202, 0.9058], ["O", 0.4085, 0.8194, 0.8192], ["Al", 0.3857, 0.7434, 0.9099], ["O", 0.3488, 0.4466, 0.8914], ["Al", 0.1597, 0.9733, 0.8268], ["O", 0.2749, 0.4094, 0.6598], ["O", 0.5279, 0.5272, 0.9306], ["Al", 0.4145, 0.9232, 0.8514], ["O", 0.9194, 0.6945, 0.7228], ["Al", 0.4515, 0.5315, 0.8884], ["O", 0.7641, 0.6109, 0.8294], ["O", 0.0876, 0.36, 0.6992], ["O", 0.797, 0.656, 0.5963], ["Al", 0.0975, 0.6343, 0.5426], ["O", 0.8365, 0.3838, 0.8032], ["Al", 0.9375, 0.1133, 0.8052], ["O", 0.6218, 0.3942, 0.7844], ["Al", 0.9746, 0.1143, 0.6422], ["O", 0.1806, 0.394, 0.9146], ["Al", 0.742, 0.8514, 0.6674], ["Al", 0.775, 0.1877, 0.8743], ["Al", 0.5838, 0.6419, 0.9452], ["O", 0.0143, 0.8363, 0.6751], ["O", 0.8512, 0.3902, 0.9834], ["O", 0.3983, 0.9308, 0.5054], ["O", 0.2578, 0.5767, 0.9372], ["Al", 0.3602, 0.5524, 0.7573], ["O", 0.2537, 0.7659, 0.9194], ["Al", 0.3827, 0.9504, 0.9443], ["Al", 0.8096, 0.4031, 0.6938], ["O", 0.4905, 0.3892, 0.5482], ["O", 0.2439, 0.9619, 0.949], ["O", 0.1075, 0.574, 0.7058], ["O", 0.904, 0.9035, 0.8924], ["Al", 0.4344, 0.0117, 0.6417], ["Al", 0.4851, 0.7135, 0.799], ["O", 0.2787, 0.2906, 0.8364], ["Al", 0.37, 0.2396, 0.6473], ["Al", 0.455, 0.1402, 0.572], ["Al", 0.2572, 0.4058, 0.8028], ["Al", 0.9369, 0.8004, 0.9245], ["Al", 0.3414, 0.9416, 0.7096], ["Al", 0.4098, 0.9011, 0.5583], ["Al", 0.5893, 0.3048, 0.6688], ["O", 0.8512, 0.8036, 0.5287], ["Al", 0.9165, 0.5999, 0.6021], ["O", 0.6321, 0.8629, 0.6993], ["O", 0.3672, 0.6773, 0.7767], ["O", 0.0928, 0.8702, 0.6096], ["O", 0.6739, 0.6363, 0.9049], ["Al", 0.8231, 0.3928, 0.9299], ["O", 0.565, 0.9815, 0.6391], ["Al", 0.6749, 0.6395, 0.7898], ["O", 0.1155, 0.6429, 0.9842], ["O", 0.5909, 0.6369, 0.6031], ["O", 0.3806, 0.6956, 0.6155], ["Al", 0.8276, 0.4854, 0.8351], ["O", 0.5459, 0.9676, 0.8469], ["O", 0.6159, 0.1789, 0.664], ["O", 0.1854, 0.0817, 0.7892], ["Al", 0.6596, 0.8343, 0.7504], ["Al", 0.8179, 0.9724, 0.6042], ["O", 0.888, 0.6871, 0.8982], ["O", 0.9328, 0.0445, 0.6009], ["O", 0.1522, 0.0737, 0.5736], ["Al", 0.836, 0.3058, 0.5443], ["Al", 0.3932, 0.4579, 0.687], ["O", 0.4499, 0.6317, 0.542], ["Al", 0.7708, 0.944, 0.8972], ["O", 0.1903, 0.3186, 0.7686], ["Al", 0.992, 0.7827, 0.625], ["O", 0.9526, 0.4599, 0.9194], ["Al", 0.5929, 0.1016, 0.8524], ["O", 0.5563, 0.4791, 0.8611], ["Al", 0.3978, 0.2241, 0.827], ["O", 0.8983, 0.8152, 0.9741], ["O", 0.065, 0.2739, 0.879], ["O", 0.2197, 0.9713, 0.6894], ["O", 0.6352, 0.6399, 0.9921], ["O", 0.5332, 0.78, 0.7528], ["O", 0.3636, 0.9147, 0.6143], ["O", 0.8356, 0.897, 0.7094], ["O", 0.6205, 0.3608, 0.6231], ["O", 0.3346, 0.9305, 0.7601], ["O", 0.7287, 0.3757, 0.565], ["Al", 0.6475, 0.0564, 0.6707], ["O", 0.6765, 0.7261, 0.5371], ["O", 0.1284, 0.9421, 0.8781], ["O", 0.9849, 0.0775, 0.9148], ["Al", 0.5129, 0.4528, 0.8123], ["Al", 0.3025, 0.8015, 0.7825], ["O", 0.4086, 0.6508, 0.8746], ["Al", 0.791, 0.6421, 0.7196], ["O", 0.6594, 0.2379, 0.8591], ["O", 0.8717, 0.5226, 0.703], ["Al", 0.1586, 0.6749, 0.936], ["O", 0.7301, 0.9449, 0.9443], ["O", 0.9139, 0.1211, 0.6895], ["O", 0.1018, 0.5989, 0.8969], ["Al", 0.0676, 0.5362, 0.8134], ["O", 0.6266, 0.0985, 0.4948], ["O", 0.1966, 0.2955, 0.548], ["O", 0.8956, 0.3204, 0.7248], ["Al", 0.9708, 0.5756, 0.8918], ["O", 0.5437, 0.6718, 0.6756], ["Al", 0.2008, 0.2853, 0.8789], ["O", 0.7734, 0.4516, 0.8803], ["O", 0.2838, 0.4544, 0.5696], ["Al", 0.3341, 0.6771, 0.5649], ["O", 0.2137, 0.7701, 0.6636], ["Al", 0.9795, 0.601, 0.6937], ["O", 0.8644, 0.3544, 0.4973], ["Al", 0.3418, 0.4348, 0.6145], ["O", 0.7642, 0.9927, 0.6525], ["O", 0.3067, 0.9967, 0.8375], ["O", 0.9555, 0.5274, 0.844], ["Al", 0.5583, 0.7015, 0.5588], ["O", 0.3924, 0.1479, 0.7859], ["O", 0.0195, 0.242, 0.6483], ["Al", 0.317, 0.0449, 0.7884], ["O", 0.4909, 0.3141, 0.8217], ["Al", 0.9598, 0.3505, 0.6157], ["O", 0.1776, 0.4775, 0.8395], ["O", 0.7093, 0.0072, 0.5725], ["Al", 0.7771, 0.7734, 0.5729], ["Al", 0.7023, 0.6376, 0.6348], ["Al", 0.6004, 0.9292, 0.5918], ["Al", 0.6369, 0.8727, 0.8328], ["Al", 0.1029, 0.7733, 0.7785], ["O", 0.104, 0.162, 0.7184], ["O", 0.8399, 0.3443, 0.6476], ["Al", 0.1304, 0.8944, 0.661], ["Al", 0.7591, 0.6961, 0.8727], ["O", 0.3171, 0.8028, 0.5483], ["O", 0.5474, 0.5849, 0.7936], ["O", 0.5759, 0.2008, 0.5659], ["O", 0.0302, 0.4483, 0.774], ["O", 0.1881, 0.8492, 0.8079], ["Al", 0.4194, 0.1736, 0.9148], ["O", 0.8389, 0.2602, 0.9112], ["O", 0.0214, 0.0213, 0.827], ["O", 0.701, 0.558, 0.7445], ["Al", 0.3323, 0.8012, 0.6415], ["O", 0.7173, 0.0577, 0.8744], ["O", 0.729, 0.8346, 0.8686], ["O", 0.9956, 0.6953, 0.5744], ["O", 0.2327, 0.499, 0.7618], ["O", 0.7, 0.0568, 0.7202], ["O", 0.6089, 0.7479, 0.8199], ["Al", 0.9461, 0.8246, 0.7205], ["O", 0.023, 0.9302, 0.5369], ["Al", 0.1352, 0.1976, 0.7683], ["O", 0.7717, 0.1929, 0.5316], ["Al", 0.7544, 0.4168, 0.6155], ["O", 0.6712, 0.3749, 0.7036], ["Al", 0.5964, 0.3356, 0.5731], ["O", 0.0988, 0.3922, 0.6135], ["O", 0.3436, 0.3648, 0.4971], ["O", 0.9751, 0.6521, 0.6447], ["O", 0.4965, 0.0126, 0.5658], ["O", 0.4746, 0.4792, 0.7287], ["Al", 0.6685, 0.1158, 0.5433], ["O", 0.4656, 0.1509, 0.8658], ["O", 0.4631, 0.2858, 0.9387], ["O", 0.351, 0.1811, 0.543], ["O", 0.5229, 0.8288, 0.57], ["O", 0.9359, 0.2782, 0.5746], ["O", 0.4514, 0.3194, 0.6772], ["Al", 0.6108, 0.4593, 0.7385], ["Al", 0.1591, 0.3318, 0.656], ["O", 0.7005, 0.4405, 0.9447], ["Al", 0.6496, 0.4935, 0.9004], ["O", 0.7408, 0.7326, 0.758], ["Al", 0.9941, 0.2447, 0.7018], ["Al", 0.1522, 0.4149, 0.5654], ["Al", 0.4851, 0.6243, 0.6347], ["O", 0.4058, 0.8784, 0.9002], ["O", 0.8434, 0.0696, 0.7694], ["O", 0.2947, 0.2342, 0.9107], ["O", 0.4828, 0.7302, 0.9466], ["O", 0.3329, 0.3914, 0.9811], ["Al", 0.3449, 0.3284, 0.5485], ["O", 0.4365, 0.0672, 0.9416], ["Al", 0.8353, 0.0342, 0.7146], ["Al", 0.5196, 0.7803, 0.7014], ["O", 0.0839, 0.0384, 0.6496], ["Al", 0.2148, 0.6648, 0.7037], ["Al", 0.176, 0.8766, 0.9191]]}, "definitions": "The barrier for holes is the channel's valence edge less the insulator's, and that for electrons is the insulator's conduction edge less the channel's. By our own rule, the glass's valence edge passes over one filled level for every 20 anions, which in oxides usually puts it 0.2 to 0.7 eV under the highest, and with nitrogen can put it further. Its conduction edge passes over up to as many empty levels that are spread over fewer than ten atoms.", "notes_on_the_results": {"caveats": ["The channel has next to no gap in this calculation, and any that the real one has would lower the barrier for electrons."]}, "run_times": ["r²SCAN and HSE06 on the channel's crystal in our DFT code (8 atoms): 59 s on 16 vCPUs (AMD EPYC).", "melt, quench and vibrations of the glass with PET-MAD, 6 runs (125 atoms): 1,840 to 2,189 s each on 4 vCPUs (Intel Xeon).", "r²SCAN relaxation of the glass in our DFT code, 6 runs (125 atoms): 111 to 282 s each on 16 vCPUs (AMD EPYC, Intel Xeon).", "levels of the glass in our DFT code, once with HSE06 and twice with dielectric-dependent PBE0, 6 runs (125 atoms): 141 to 354 s each on 16 vCPUs (AMD EPYC, Intel Xeon).", "melt and quench of the insulator on the channel with PET-MAD, 10 runs (315 atoms): 765 to 2,142 s each on 16 vCPUs (AMD EPYC, Intel Xeon).", "r²SCAN relaxation of the stack in our DFT code, 10 runs (315 atoms): 321 to 1,099 s each on 16 vCPUs (AMD EPYC, Intel Xeon)."]}